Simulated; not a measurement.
{"formula": "BaNi3V2O8(OH)2", "space_group": "R-3m", "property": "dielectric response", "method": {"name": "r²SCAN+U (U = 2.4 eV on Ni and 1 eV on V) finite displacements for the vibrations and the Born charges, by forces and Berry phases, and HSE06 perturbation theory for the electronic permittivity, at 0 K, in its magnetic order and averaged over that order's domains", "program": "dft", "known_error": "In our tests of this method on magnetic insulators in which HSE06 gave a value, most of them with a U, the electronic permittivity was typically 5% from the measured one (12 crystals, whose mean errors reached 10%), and the static one typically 7% (15, many measured at room temperature, whose mean errors reached 21%), but no tested crystal was molecular or hydrogen-bonded."}, "notes": ["Perturbation theory here doesn't take r²SCAN with spin, so the electronic permittivity is HSE06's, on the same structure.", "Harmonic stretches of bonds to H lie several per cent above the real ones.", "The indices and the reflectance, at normal incidence, hold well below the gap and above the vibrations, and the polarisability is by Clausius and Mossotti's relation. A single permittivity is a mean over directions, and the single index and the reflectance follow from the mean electronic permittivity. The principal indices are listed lowest first, and the birefringence is their spread.", "Tensors have x along a and y in the plane of a and b, and a Born tensor is that of the atom at its site's listed position, with a row for each direction of the field. An element's sites are numbered in the structure's order.", "The listed frequencies are harmonic, at Γ and transverse, with each degenerate set given once. Stability away from Γ wasn't calculated.", "The remaining notes are on the crystal's structure and ground state.", "In our tests on oxides of divalent Mn or Ni, the gap in r²SCAN with a U was mostly too narrow, by up to 1.8 eV.", "r²SCAN+U can choose the wrong magnetic order, or give one to a crystal that really has none."], "caution": "Some of these results are doubtful; see the notes after them.", "structure": {"cell": {"a": 5.868, "c": 20.981}, "sites": [["Ba", "3a", 0, 0, 0], ["Ni", "9d", 0.5, 0, 0.5], ["V", "6c", 0, 0, 0.4153], ["O", "6c", 0, 0, 0.2123], ["O", "6c", 0, 0, 0.336], ["O", "18h", 0.1632, 0.8368, 0.5593], ["H", "6c", 0, 0, 0.2592]], "relaxed_in": "r²SCAN+U (U = 2.4 eV on Ni and 1 eV on V)", "starting_structure": "a calculated one from the Materials Project"}, "values": {"static_permittivity": null, "electronic_permittivity": 3.81, "ionic_permittivity": null, "refractive_index": 1.95, "principal_refractive_indices": [1.951, 1.951, 1.955], "birefringence": 0.004, "reflectance_below_the_gap": 0.104, "electronic_polarisability_Å3_per_formula_unit": 24.1, "static_permittivity_tensor": null, "electronic_permittivity_tensor": [[3.81, 0, 0], [0, 3.81, 0], [0, 0, 3.82]], "born_charges_e": [{"site": "Ba", "mean": 2.84, "tensor": [[2.76, 0, 0], [0, 2.76, 0], [0, 0, 3.0]]}, {"site": "Ni", "mean": 2.15, "tensor": [[2.73, 0, 0], [0, 1.82, 0.48], [0, -0.04, 1.92]]}, {"site": "V", "mean": 3.74, "tensor": [[3.77, 0, 0], [0, 3.77, 0], [0, 0, 3.68]]}, {"site": "O1", "mean": -1.6, "tensor": [[-1.4, 0, 0], [0, -1.4, 0], [0, 0, -2.0]]}, {"site": "O2", "mean": -1.79, "tensor": [[-0.84, 0, 0], [0, -0.84, 0], [0, 0, -3.69]]}, {"site": "O3", "mean": -1.94, "tensor": [[-2.75, 0.95, 0.68], [0.95, -1.65, -0.39], [0.6, -0.34, -1.41]]}, {"site": "H", "mean": 0.81, "tensor": [[0.27, 0, 0], [0, 0.27, 0], [0, 0, 1.87]]}], "infrared_active_frequencies_cm-1": [14, 114, 120, 179, 212, 231, 240, 283, 365, 382, 389, 538, 577, 730, 785, 906, 990, 3252], "permittivity_that_each_adds": null, "other_optical_frequencies_cm-1": [134, 139, 184, 190, 269, 301, 346, 382, 411, 483, 496, 743, 811, 918, 984, 3258], "highest_polar_longitudinal_frequency_cm-1": 3321}, "ground_state": {"method": "r²SCAN+U", "program": "dft", "energy_above_hull_meV_per_atom": 0, "magnetic_order": "antiferromagnetic"}, "notes_on_the_results": {"notes": ["The static permittivity is too unsure to count as a result. A polar vibration, at 14 cm⁻¹, is too near zero to tell whether the crystal would distort, since for such a vibration a real frequency under 21 cm⁻¹ can't be told from an imaginary one. As calculated, the static permittivity would be 97.9 in the plane of a and b and 8.65 along c, with a mean of 68.2. The polar vibrations' mean frequency, weighted by what each adds and taken over inverse squares, is only roughly 15 cm⁻¹.", "The lowest optical vibration's kinetic energy is 60% Ba and 29% O, and the highest one's 94% H.", "The structure's symmetry forbids piezoelectricity.", "For comparison, the crystal was relaxed again and calculated wholly in PBEsol, with a U of 6.2 eV on Ni and 2.4 eV on V. Its volume there is 0.8% smaller, and its space group is C2. Its gap on the k-mesh is then 2.78 eV. That gives a mean electronic permittivity of 4.24 and no firm static one, with the lowest vibration at 24 cm⁻¹. That relaxation, and any run in PBEsol with phonons or Berry phases, count in this record's times, but not in its values.", "The remaining notes are on the crystal's structure and ground state.", "The crystal's relaxation began in space group C2/m with 18 atoms in the primitive cell, and ended within 0.03 Å of the higher symmetry of space group R-3m."]}, "run_times": {"this_property": ["r²SCAN+U finite-difference Γ-point phonons with their ground state (36 atoms, 36 k-points, spin-polarised): 47 min on 16 vCPUs (AMD EPYC).", "r²SCAN+U single point with Berry-phase polarisation, 55 runs (36 atoms, 60 k-points, spin-polarised): 39 to 69 s each on 16 vCPUs (AMD EPYC), summing to 52 min.", "HSE06 single point (36 atoms, 12 k-points, spin-polarised): 65 s on 16 vCPUs (AMD EPYC).", "HSE06 DFPT permittivity and Born charges with their ground state (36 atoms, 12 k-points, further k-points of its own for the field's response, spin-polarised): 7.1 min on 32 vCPUs (AMD EPYC).", "PBEsol+U single point (36 atoms, 24 k-points, spin-polarised): 47 s on 4 vCPUs (AMD EPYC).", "PBEsol+U single point (36 atoms, 96 k-points, spin-polarised): 34 s on 16 vCPUs (AMD EPYC).", "PBEsol+U relaxation (36 atoms, 24 k-points, spin-polarised, 9 steps): 31 s on 16 vCPUs (AMD EPYC).", "PBEsol+U single point with band energies, 3 runs (36 atoms, 96 k-points, spin-polarised): from 47 s (bands at 20 k-points) to 86 s (bands at 66 k-points) on 16 vCPUs (AMD EPYC), summing to 3.2 min.", "PBEsol+U DFPT Γ-point phonons, permittivity and Born charges with their ground state (36 atoms, 36 k-points, further k-points of its own for the field's response, spin-polarised): 5.8 min on 16 vCPUs (AMD EPYC).", "Together these used 33 vCPU-hours."]}}